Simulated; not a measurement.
{"formula": "GaP", "crystal": "GaP", "space_group": "F-43m", "property": "how much a point defect lowers the lattice thermal conductivity", "of": {"defect": "H between the atoms", "charge": 1, "unpaired_electrons": 0, "masses_amu": {"H": 1.0}, "1e20_per_cm3_as_percent_of_the_atoms": 0.2}, "series": ["Defects between the atoms in GaP, at a charge of +1, as scatterers of heat", "H between the atoms in GaP, at each charge, as a scatterer of heat", "H between the atoms in different crystals, at a charge of +1, as a scatterer of heat"], "method": {"programs": "VASP 6.6.1 for the forces, phono3py 4.13 for three-phonon scattering and the Boltzmann equation, FourPhonon 1.3 for four-phonon scattering, and our own scripts for the sum over the three lowest branches, isotope scattering (by Tamura's formula), relaxations, force constants and T-matrix", "steps": ["The defect's spin and starting structure were taken from a separate search of ours in VASP, among several structures. By that search's energies in r²SCAN, set against HSE06's band edges, this is its stable charge for Fermi levels from 0 to 1.27 eV above the valence-band top, in a gap of 2.26 eV.", "It was relaxed in r²SCAN in supercells of 64 and 216 sites, and from r²SCAN's structure in HSE06 and in PBEsol in 64, each at that method's own lattice constants, in a uniform background charge. Since one k-point can distort a defect in the small supercell, r²SCAN relaxed it there with 4 symmetric ones, and the force that one alone then leaves was taken out of the other two methods' relaxations. Its distances and stretching constants are given for the large supercell in r²SCAN, and for the small one in the other two.", "In each of those, force constants were calculated for the guest and its first neighbours, and for any far-moved or spin-bearing atoms and their neighbours, by moves of ±0.02 Å, with symmetry used for equivalent atoms. In r²SCAN's small supercell that was done for the nearest 17 atoms, out to about the second neighbours, and every method takes the outer ones' part from there. HSE06 and PBEsol take the change from the small supercell to the large one from r²SCAN. Further out, to about 11 Å, the change in the force constants comes from the defect's strain and the pure crystal's third-order constants.", "Each phonon's rate of scattering is the T-matrix's, which holds to all orders for one defect in an endless crystal (after Mingo and others, 2010). It's averaged over the defect's orientations, multiplied by the concentration, and added to the phonon's other rates. A rate that is given for a frequency is a weighted mean over the phonons within about 12% of it, each scaled to it as the fourth power (or within about 20% and as the square, for the pure crystal's). So near a sharp resonance it can be far from the rate at that very frequency. Mass and bonds interfere, so their separate parts don't add up to the whole. A resonance here is a frequency at which one scattering channel's phase shift rises through an odd multiple of π/2, where that channel scatters as strongly as it can. It may be sharp or very broad, and is counted only if the shift goes on by at least 0.1π before it falls back. The shifts are found with the crystal's spectrum smoothed over about 0.2% of its highest frequency, so a resonance that needs a sharper feature of that spectrum, such as a flat band's edge, isn't counted. In 200 tests on coarser grids of frequencies and wavevectors, 96% gave the same result within 3%. In the others the lowest resonance moved by up to 60%, or was found on only one grid.", "The pure crystal was relaxed in each method, at 0 K and with no thermal expansion. HSE06's was relaxed in r²SCAN with the hybrid's change in the forces and stress added, as found in a supercell of 64 atoms.", "Its harmonic force constants come from moving each atom by ±0.02 Å, in r²SCAN in a supercell of 216 atoms. HSE06's and PBEsol's are those, plus the method's own difference from r²SCAN in 64 atoms. Each supercell has one k-point, away from Γ, and a cutoff of 420 eV. The host's Ga has its d shell in the PAW core. The dipoles' long-range part has VASP's Born charges in PBEsol, and the electronic permittivity in r²SCAN from our DFT code. It's multiplied by 1.02 in HSE06 and 0.89 in PBEsol, as fitted to their distant force constants.", "Its third- and fourth-order constants were fitted to the forces in small, randomly shaken supercells, in r²SCAN and in PBEsol. HSE06 has no fit of its own. It takes r²SCAN's, with the third order multiplied by 1.01, the ratio of the two methods' cubic forces in one shaken supercell.", "The conductivity is the lattice's alone, with three-phonon, four-phonon and natural isotope scattering, and is a mean over directions unless one is named. Relaxation times were summed over a mesh of 29,791 wavevectors, except in the three lowest branches, which our own script summed over 6,000 distinct ones that crowd towards Γ. There the three- and four-phonon rates are interpolated, with the three-phonon ones near Γ calculated on meshes two and four times as fine. For longer waves than were calculated, both are taken to fall as the square of the frequency. What the full solution of the Boltzmann equation adds to the relaxation times' result was taken from a mesh of 9,261 wavevectors, and the tunnelling between branches was added."], "known_error": "This method missed our pass mark against measurements at 300 K. For 11 impurities that give few free carriers, r²SCAN's added thermal resistivity is typically off by a factor of 1.6, either way, where the mark was 1.5. The worst three are off by 2.5 to 3, and the conductivity itself typically by 22%. Of 21 pairs of their samples that differ clearly, 15 are in the right order. A twelfth impurity gave no result. No interstitial is in that check. It's much worse for dopants that give free carriers. For five in Si, 3C-SiC and GaN, the measured added resistivity is typically four times r²SCAN's, and can be far more, probably because the carriers' own scattering is left out. So these values aren't those of a crystal with that many free carriers. The change in the force constants is cut off beyond the nearest atoms, in every method alike. Against r²SCAN's own forces for a frozen sound wave, on ten dopants, that put the bonds' part of the scattering off by about 10% in the middle of the acoustic band, and by a typical factor of 1.5 (2.7 at worst) at the lowest frequencies tested, either way. Against published calculations of 12 defects, r²SCAN's added resistivity is within 40% for nine. For three shallow dopants it's about two to four times smaller than theirs, which we haven't explained."}, "results": {"r²SCAN": {"mean_conductivity_at_300_K_without_free_carriers_W_per_m_K": {"pure": 103, "1e17 per cm³": 102, "1e18 per cm³": 93.5, "1e19 per cm³": 67.4, "1e20 per cm³": 35.6, "1e21 per cm³": 14.5}, "defects_per_cm3_that_lower_it_by": {"a tenth": 1.2e+18, "half": 3e+19}, "with_1e20_defects_per_cm3": {"fall_at_300_K_percent": 65, "added_thermal_resistivity_at_300_K_m_K_per_kW": 18, "conductivity_at_300_K_with_part_of_the_scattering_W_per_m_K": {"the change of the bonds alone, as if the guest had no mass": 35.9}, "other_conductivities_W_per_m_K": {"at 200 K": {"pure": 173, "with_defects": 50.3}, "at 400 K": {"pure": 71.1, "with_defects": 28.1}, "at 600 K": {"pure": 42.1, "with_defects": 20.1}, "with boundaries that limit free paths to 20 nm, at 300 K": {"pure": 8.03, "with_defects": 6.36}, "with boundaries that limit free paths to 100 nm, at 300 K": {"pure": 22.3, "with_defects": 13.1}, "with boundaries that limit free paths to 1000 nm, at 300 K": {"pure": 58.9, "with_defects": 21.9}}, "below_which_half_of_the_heat_is_carried_by_relaxation_times_at_300_K": {"frequency_THz": {"pure": 2.1}, "free_path_nm": {"pure": 770}}, "mean_scattering_rates_of_phonons_at_300_K_per_ns": {"0.5 THz": {"by_the_defects": 0.049, "by_their_bonds_alone": 0.049, "in_the_pure_crystal": 0.77}, "1 THz": {"by_the_defects": 1.2, "by_their_bonds_alone": 1.1, "in_the_pure_crystal": 5.0}, "1.5 THz": {"by_the_defects": 15, "by_their_bonds_alone": 13, "in_the_pure_crystal": 3.6}, "2 THz": {"by_the_defects": 150, "by_their_bonds_alone": 130, "in_the_pure_crystal": 3.9}, "3 THz": {"by_the_defects": 47, "by_their_bonds_alone": 47, "in_the_pure_crystal": 28}, "4 THz": {"by_the_defects": 34, "by_their_bonds_alone": 32, "in_the_pure_crystal": 160}}}, "lowest_resonance": {"frequency_THz": 2.1}, "the_guest's_neighbours": [{"to": "1 P", "distance_Å": 1.42, "stretching_constant_eV_per_Å2": 17.8}, {"to": "1 Ga", "distance_Å": 1.9, "stretching_constant_eV_per_Å2": 0.8}, {"to": "3 Ga", "distance_Å": 3.02, "stretching_constant_eV_per_Å2": 0.2}, {"to": "2 P", "distance_Å": 3.14, "stretching_constant_eV_per_Å2": 0.5}], "principal_stiffnesses_against_moving_that_atom_alone_eV_per_Å2": {"H": [0.5, 0.5, 20.7]}}, "HSE06": {"mean_conductivity_at_300_K_without_free_carriers_W_per_m_K": {"pure": 113, "1e17 per cm³": 111, "1e18 per cm³": 100, "1e19 per cm³": 70.3, "1e20 per cm³": 36.0, "1e21 per cm³": 14.1}, "defects_per_cm3_that_lower_it_by": {"a tenth": 8.5e+17, "half": 2.4e+19}, "with_1e20_defects_per_cm3": {"fall_at_300_K_percent": 68, "added_thermal_resistivity_at_300_K_m_K_per_kW": 19, "conductivity_at_300_K_with_part_of_the_scattering_W_per_m_K": {"the change of the bonds alone, as if the guest had no mass": 36.3}, "other_conductivities_W_per_m_K": {"at 200 K": {"pure": 189, "with_defects": 50.3}, "at 400 K": {"pure": 78.3, "with_defects": 28.7}, "at 600 K": {"pure": 46.7, "with_defects": 20.7}, "with boundaries that limit free paths to 20 nm, at 300 K": {"pure": 8.41, "with_defects": 6.57}, "with boundaries that limit free paths to 100 nm, at 300 K": {"pure": 23.6, "with_defects": 13.5}, "with boundaries that limit free paths to 1000 nm, at 300 K": {"pure": 63.2, "with_defects": 22.0}}, "below_which_half_of_the_heat_is_carried_by_relaxation_times_at_300_K": {"frequency_THz": {"pure": 2.1}, "free_path_nm": {"pure": 840}}, "mean_scattering_rates_of_phonons_at_300_K_per_ns": {"0.5 THz": {"by_the_defects": 0.063, "by_their_bonds_alone": 0.062, "in_the_pure_crystal": 0.75}, "1 THz": {"by_the_defects": 1.6, "by_their_bonds_alone": 1.5, "in_the_pure_crystal": 4.4}, "1.5 THz": {"by_the_defects": 23, "by_their_bonds_alone": 20, "in_the_pure_crystal": 3.4}, "2 THz": {"by_the_defects": 170, "by_their_bonds_alone": 160, "in_the_pure_crystal": 3.5}, "3 THz": {"by_the_defects": 48, "by_their_bonds_alone": 48, "in_the_pure_crystal": 24}, "4 THz": {"by_the_defects": 36, "by_their_bonds_alone": 34, "in_the_pure_crystal": 120}}}, "lowest_resonance": {"frequency_THz": 2.0}, "the_guest's_neighbours": [{"to": "1 P", "distance_Å": 1.41, "stretching_constant_eV_per_Å2": 18.7}, {"to": "1 Ga", "distance_Å": 1.9, "stretching_constant_eV_per_Å2": 0.8}, {"to": "3 Ga", "distance_Å": 3.0, "stretching_constant_eV_per_Å2": 0.1}, {"to": "3 P", "distance_Å": 3.14, "stretching_constant_eV_per_Å2": 0.5}], "principal_stiffnesses_against_moving_that_atom_alone_eV_per_Å2": {"H": [0.5, 0.5, 21.4]}}, "PBEsol": {"mean_conductivity_at_300_K_without_free_carriers_W_per_m_K": {"pure": 98.3, "1e17 per cm³": 97.0, "1e18 per cm³": 88.4, "1e19 per cm³": 62.5, "1e20 per cm³": 30.8, "1e21 per cm³": 11.0}, "defects_per_cm3_that_lower_it_by": {"a tenth": 1e+18, "half": 2.5e+19}, "with_1e20_defects_per_cm3": {"fall_at_300_K_percent": 69, "added_thermal_resistivity_at_300_K_m_K_per_kW": 22, "conductivity_at_300_K_with_part_of_the_scattering_W_per_m_K": {"the change of the bonds alone, as if the guest had no mass": 30.8}, "other_conductivities_W_per_m_K": {"at 200 K": {"pure": 168, "with_defects": 41.8}, "at 400 K": {"pure": 66.4, "with_defects": 24.8}, "at 600 K": {"pure": 38.3, "with_defects": 17.9}, "with boundaries that limit free paths to 20 nm, at 300 K": {"pure": 8.13, "with_defects": 6.39}, "with boundaries that limit free paths to 100 nm, at 300 K": {"pure": 22.0, "with_defects": 12.8}, "with boundaries that limit free paths to 1000 nm, at 300 K": {"pure": 56.3, "with_defects": 19.7}}, "below_which_half_of_the_heat_is_carried_by_relaxation_times_at_300_K": {"frequency_THz": {"pure": 2.0}, "free_path_nm": {"pure": 760}}, "mean_scattering_rates_of_phonons_at_300_K_per_ns": {"0.5 THz": {"by_the_defects": 0.22, "by_their_bonds_alone": 0.22, "in_the_pure_crystal": 0.88}, "1 THz": {"by_the_defects": 8.9, "by_their_bonds_alone": 8.0, "in_the_pure_crystal": 3.4}, "1.5 THz": {"by_the_defects": 290, "by_their_bonds_alone": 250, "in_the_pure_crystal": 3.5}, "2 THz": {"by_the_defects": 57, "by_their_bonds_alone": 66, "in_the_pure_crystal": 5.6}, "3 THz": {"by_the_defects": 41, "by_their_bonds_alone": 41, "in_the_pure_crystal": 32}, "4 THz": {"by_the_defects": 36, "by_their_bonds_alone": 34, "in_the_pure_crystal": 110}}}, "lowest_resonance": {"frequency_THz": 1.5}, "the_guest's_neighbours": [{"to": "1 P", "distance_Å": 1.44, "stretching_constant_eV_per_Å2": 16.3}, {"to": "1 Ga", "distance_Å": 1.89, "stretching_constant_eV_per_Å2": 1.1}, {"to": "3 Ga", "distance_Å": 3.02, "stretching_constant_eV_per_Å2": 0.2}, {"to": "3 P", "distance_Å": 3.14, "stretching_constant_eV_per_Å2": 0.4}], "principal_stiffnesses_against_moving_that_atom_alone_eV_per_Å2": {"H": [0.4, 0.4, 19.0]}}}, "agreement": "At 300 K, 1e20 of these defects per cm³ lower the mean conductivity by 65% in r²SCAN, 68% in HSE06 and 69% in PBEsol. So the methods roughly agree on the added resistivity, whose largest value is 1.21 times the smallest. The lowest resonance is at 2.1 THz in r²SCAN, 2.0 THz in HSE06 and 1.5 THz in PBEsol.", "structure": {"host": {"cell_in_Å": {"r²SCAN": {"a": 5.467}, "HSE06": {"a": 5.463}, "PBEsol": {"a": 5.474}}, "sites_in_r²SCAN": [["Ga", "4a", 0.0, 0.0, 0.0], ["P", "4c", 0.25, 0.25, 0.25]], "starting_structure": "a measured one from the Crystallography Open Database"}, "the_guest's_place_in_r²SCAN_as_fractions_of_the_cell": [0.138, 0.861, 0.862], "nearby_atoms_in_r²SCAN_in_Å_from_the_guest_with_x_along_a_and_y_in_the_plane_of_a_and_b": [["H", 0.0, 0.0, 0.0], ["P", 0.82, -0.81, -0.82], ["Ga", -1.1, 1.1, 1.09], ["Ga", 2.06, -2.06, 0.79], ["Ga", -0.79, -2.06, -2.06], ["Ga", 2.06, 0.79, -2.06], ["P", 0.63, 2.18, 2.17], ["P", -2.18, -0.63, 2.18], ["P", -2.18, 2.18, -0.63], ["P", 3.35, -0.61, 2.12], ["P", 0.61, -3.35, 2.12], ["P", 3.35, 2.13, -0.61], ["P", -2.13, -3.35, -0.61], ["P", -2.12, -0.61, -3.35], ["P", 0.61, 2.13, -3.35], ["Ga", 1.98, 3.52, 0.73], ["Ga", -3.52, -1.98, 0.73], ["Ga", -3.51, 0.74, -1.98], ["Ga", -0.74, 3.52, -1.98], ["Ga", 1.98, 0.74, 3.51], ["Ga", -0.74, -1.98, 3.51]]}, "notes": {"on all the methods": ["These values are for this defect alone, spread at random, with no clusters or precipitates. The higher concentrations may be far more than the crystal can dissolve.", "A charged defect comes with free carriers or with other defects that balance its charge, and their own scattering is left out, as is any heat that carriers conduct. For a shallow dopant, the free carriers can scatter more than the dopant does.", "The charge's pull on the ions is included only within the supercell. In 16 tests in r²SCAN, carrying it on to 11 Å by Coulomb's law typically raised the added resistivity by about 10% (from −4 to +21%), so it's probably a little low here, unless other charges screen that pull. The rates at the lowest frequencies typically rose by half, and at most nearly threefold, while some others fell. In 56 more tests it moved the lowest resonance by over 10% in about a tenth, and at most by a factor of two.", "Spin–orbit coupling is left out.", "In r²SCAN, the added resistivity at 1e20 per cm³ changes by 0.15% without the finest mesh of wavevectors, by relaxation times, and by 0.15% if the second neighbours' own force constants come from the strain alone.", "The pure crystal's own force constants and scattering rates were calculated once beforehand, in 113 core-hours, which the runs below leave out.", "VASP prints its BRMIX warning once in a charged cell's first, rough run, since that starts from neutral atoms' density. That one is harmless."], "on r²SCAN": ["The guest is held so loosely that it would move by 0.35 Å (root mean square) along its softest direction at 300 K, against 0.08 Å in the pure crystal. Harmonic force constants describe that poorly, so these values are rough."], "on HSE06": ["The guest is held so loosely that it would move by 0.37 Å (root mean square) along its softest direction at 300 K, against 0.08 Å in the pure crystal. Harmonic force constants describe that poorly, so these values are rough.", "Left free, it lost some of the symmetry of r²SCAN's structure in the small supercell, but gained under 1 meV by that. The single k-point lacks that symmetry too and is the likely cause, so it was relaxed again with the symmetry held, and that is the structure used."], "on PBEsol": ["The guest is held so loosely that it would move by 0.48 Å (root mean square) along its softest direction at 300 K, against 0.09 Å in the pure crystal. Harmonic force constants describe that poorly, so these values are rough."]}, "run_times": ["r²SCAN relaxation in VASP, 2 runs (65 to 217 atoms): 432 to 566 s each on 32 vCPUs (AMD EPYC, Intel Xeon).", "r²SCAN relaxation in VASP (65 atoms): 68 s on 16 vCPUs (AMD EPYC).", "r²SCAN force constants in VASP (65 atoms): 1,732 s on 16 vCPUs (AMD EPYC).", "the change in the force constants, and the supercell's stability, 4 runs: 1 to 2 s each on 4 vCPUs (AMD EPYC, Intel Xeon).", "r²SCAN force constants in VASP, 5 runs (217 atoms): 1,132 to 2,042 s each on 32 vCPUs (AMD EPYC).", "the change in the force constants, matched between the supercells, 3 runs: 1 to 2 s each on 4 vCPUs (Intel Xeon).", "the T-matrix, and the Boltzmann equation in phono3py, 3 runs: 305 to 412 s each on 16 vCPUs (AMD EPYC, Intel Xeon).", "the scattering's phase shifts, for any resonances, 3 runs: 72 to 95 s each on 16 vCPUs (AMD EPYC, Intel Xeon).", "HSE06 relaxation in VASP, 2 runs (65 atoms): 390 to 420 s each on 16 vCPUs (AMD EPYC).", "HSE06 force constants in VASP, 2 runs (65 atoms): 626 to 1,756 s each on 16 vCPUs (AMD EPYC).", "PBEsol relaxation in VASP (65 atoms): 82 s on 16 vCPUs (Intel Xeon).", "PBEsol force constants in VASP (65 atoms): 376 s on 16 vCPUs (AMD EPYC)."]}